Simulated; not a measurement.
{"formula": "Hf3RuCu2", "space_group": "P4/mmm", "property": "plasma frequency and Fermi velocity", "method": {"name": "r²SCAN", "program": "The DFT code and BoltzTraP2 26.3.1", "known_error": "In our tests on 28 metals, its plasma frequencies missed the measured ones by 13% in the median and were mostly too high, most of all in the magnets Fe and FeSn, at 1.7 and 2.6 times the measured."}, "notes": ["BoltzTraP2 interpolated the bands from 288 irreducible k-points. The sums over the Fermi surface are at 300 K, without spin–orbit coupling. The plasma frequency is Drude's, unscreened. All electrons are taken to have one mean free path λ, which isn't calculated. Correlations that make electrons heavier are left out.", "These are the figures of the magnetic order that is given, and can change much with that order.", "The remaining notes are on the crystal's structure and ground state.", "r²SCAN can give a metal moments that are too large, or that the real one lacks, and can choose the wrong order."], "structure": {"cell": {"a": 3.231, "c": 9.647}, "sites": [["Hf", "1a", 0, 0, 0], ["Hf", "2g", 0, 0, 0.3332], ["Ru", "1d", 0.5, 0.5, 0.5], ["Cu", "2h", 0.5, 0.5, 0.1688]], "relaxed_in": "r²SCAN", "starting_structure": "a calculated one from the Alexandria database"}, "values": {"plasma_frequency_eV": 3.23, "rms_fermi_velocity_1e5_m_per_s": 3.39, "resistivity_times_mean_free_path_1e-16_ohm_m2": 17.4, "lowest_plasma_frequency_eV": 1.86, "highest_plasma_frequency_eV": 3.73, "resistivity_times_mean_free_path_along_best_axis_1e-16_ohm_m2": 13.3, "resistivity_times_mean_free_path_along_worst_axis_1e-16_ohm_m2": 44.7}, "ground_state": {"method": "r²SCAN", "program": "dft", "energy_above_hull_meV_per_atom": 62, "magnetic_order": "antiferromagnetic"}, "notes_on_the_results": {"notes": ["The plasma frequency is 3.73 eV in the ab plane and 1.86 along c, with a root mean square of 3.23. On their own k-mesh, these sums have 0.58 states per eV and atom at the Fermi level.", "The resistivity times λ is 13.3 × 10⁻¹⁶ Ω m² in the ab plane and 44.7 along c, with a harmonic mean of 17.4."]}, "run_times": {"this_property": ["r²SCAN single point with band energies, 5 runs (12 atoms, 484 k-points, spin-polarised): from 41 s (bands at 288 k-points) to 79 s (bands at 56 k-points) on 16 vCPUs, summing to 5.0 min.", "BoltzTraP2, band interpolation and Boltzmann transport, 3 runs (12 atoms, 20 bands): from 8 s (56 irreducible k-points) to 9 s (288 irreducible k-points) on 4 vCPUs (AMD EPYC), summing to 25 s.", "Together these used 82 vCPU-minutes."]}}